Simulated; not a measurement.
{"formula": "BaSrNi4V4O16", "space_group": "I-4c2", "property": "altermagnetism and spin splitting", "method": {"name": "r²SCAN+U (U = 2.4 eV on Ni and 1 eV on V)", "program": "dft", "known_error": "Its classing of a given order agreed with a second analysis for all 137 antiferromagnets in our tests, and r²SCAN overstated the largest splitting by 40% in the one metal that we set against photoemission (Yang et al., arXiv:2405.12575)."}, "notes": ["These values belong to the calculated collinear order, which may well not be the real one, and another order would have others.", "The remaining notes are on the crystal's structure and ground state.", "In our tests on oxides of divalent Mn or Ni, the gap in r²SCAN with a U was mostly too narrow, by up to 1.8 eV.", "r²SCAN+U can choose the wrong magnetic order, or give one to a crystal that really has none."], "values": {"is_altermagnet": true, "largest_spin_moment_within_a_sphere_μB": 1.68, "wave_type": "d", "mean_splitting_in_the_top_1_eV_of_filled_states_eV": 0.015, "mean_splitting_in_the_bottom_1_eV_of_empty_states_eV": 0.017, "largest_splitting_in_those_filled_states_eV": 0.165, "is_clearly_below_other_sorts_of_order": false, "best_other_order_less_best_altermagnet_meV_per_magnetic_atom": 0.0}, "structure": {"cell": {"a": 12.274, "c": 8.327}, "sites": [["Ba", "4b", 0, 0, 0], ["Sr", "4c", 0, 0.5, 0.25], ["Ni", "8e", 0.169, 0.169, 0.25], ["Ni", "8h", 0.168, 0.668, 0], ["V", "16i", 0.0798, 0.2524, 0.8744], ["O", "16i", 0.0023, 0.342, 0.472], ["O", "16i", 0.0029, 0.1645, 0.2748], ["O", "16i", 0.1592, 0.327, 0.7415], ["O", "16i", 0.1591, 0.1766, 0.0068]], "relaxed_in": "r²SCAN+U (U = 2.4 eV on Ni and 1 eV on V)", "starting_structure": "a calculated one from the Materials Project"}, "ground_state": {"method": "r²SCAN+U", "program": "dft", "energy_above_hull_meV_per_atom": 0, "magnetic_order": "antiferromagnetic"}, "notes_on_the_results": {"notes": ["In the calculated order, spins are opposed in all of the Ni1–Ni2 pairs at 2.89 Å. An element's sites are numbered as they come in the structure. The real crystal's pattern can be another.", "It is an altermagnet, of d-wave type. No translation or inversion takes one spin's atoms to the other's, but a fourfold rotoinversion does. So the two spins' bands are split, with a sign that changes across two surfaces through Γ. Of the orders that were searched, the best that isn't an altermagnet lies within 0.5 meV per Ni of it, which is too close to rank. That compares the best order of each sort on the structure and k-points of the search's rougher runs, and so leaves out what each gains by relaxing. An order that alternates from cell to cell is no altermagnet. For each of the 3 distinct ways to double the cell, the one that is most like this order was also run, with no atom moved from this order's own relaxed structure. The lowest of those, which alternates across the (100) planes, lies within 0.5 meV per Ni of it, which is too close to rank. The energy that is given for the best other order counts the lowest of the doubled cells too.", "The splittings leave out spin–orbit coupling, and are between each band and the same band of the other spin at its k-point. A mean splitting is over a mesh of 251 k-points that is skewed to keep off the planes where symmetry allows no splitting. The largest splitting found in the top 1 eV of the filled states is 0.16 eV, between −0.44 and −0.28 eV from the valence top, at the zone-boundary point k = (0.5, 0.5, 0). Bands are paired in order of energy, which understates a splitting where they cross. Here k is in the reciprocal axes of the conventional cell."]}, "run_times": {"this_property": ["r²SCAN+U single point with band energies (52 atoms, 81 k-points, bands at 125 k-points, spin-polarised): 4.8 min on 16 vCPUs (AMD EPYC).", "r²SCAN+U single point, 4 runs (spin-polarised): from 52 s (52 atoms, 32 k-points) to 2.0 min (104 atoms, 16 k-points) on 16 vCPUs, summing to 6.0 min.", "Together these used 2.9 vCPU-hours."]}}